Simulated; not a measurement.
{"formula": "Ca3PtSn3", "space_group": "C2/m", "property": "orbital make-up of the electronic states", "method": {"name": "r²SCAN, with Löwdin's projections of the states", "program": "our DFT code", "known_error": "In our tests on 61 crystals, our DFT code and VASP agreed within 0.05 eV on a centre and 1 point on a share nine times in ten, but another choice of orbitals often changes a share by 10 to 60% of itself, and typically moves a centre by 0.1 eV, or by 0.3 for an early metal's d and 0.7 for a metal's p."}, "notes": ["Our DFT code projects the states on free atoms' orbitals, made orthogonal by Löwdin's method, and our own script averages over energy, so counts and shares are approximate.", "A shell's centre is the mean energy of the middle 80% of its filled states, over all its element's atoms, and its marks are the means around their 10% and 90% points. Its count includes its share of the bonds, so a formally empty shell has one too.", "Energies are from the Fermi level, and states are counted down to −12 eV, or −17 for Sn 5s and Sn 5p. A shell may have gaps between its marks, so its centre is a mean and needn't be a level. Weight in a distant band can pull a mark far out, and the centre too.", "Densities of states are of both spins, and are converged to about 5%, except beside narrow peaks and in dips. Those at the Fermi level are averaged over about 0.1 eV, so beside a steep edge they take in its tail.", "The rest of the states lies in shells that aren't named, such as most elements' outer s, or in no orbital, as between the atoms. Most metals' empty p shells aren't projected on, so their neighbours' counts and shares take in part of that weight.", "The empty d shell of Ca is projected on for the shares, and not for the counts.", "The d shell of Ca is wide enough to take in part of the neighbours' states, so its weight at the Fermi level can be too high.", "These states are calculated without spin–orbit coupling, which would split Pt 5d and Sn 5p."], "values": {"filled_shells": {"Pt 5d": {"electrons_per_atom": 9.2, "centre_eV": -3.25, "lower_mark_eV": -4.3, "upper_mark_eV": -1.9}, "Sn 5s": {"electrons_per_atom": 1.6, "centre_eV": -7.43, "lower_mark_eV": -9.2, "upper_mark_eV": -3.3}, "Sn 5p": {"electrons_per_atom": 3.5, "centre_eV": -2.29, "lower_mark_eV": -5.2, "upper_mark_eV": -0.6}}, "states_at_the_fermi_level_per_eV_per_atom": 0.29, "mean_states_per_eV_per_atom_in_ranges_from_the_fermi_level": {"−1.5 to 0 eV": 0.52, "−0.3 to 0 eV": 0.27, "0 to 0.3 eV": 0.33, "0 to 1.5 eV": 0.41}, "shares_at_the_fermi_level_percent": {"Sn 5p": 45, "Ca 3d": 32, "Pt 5d": 11, "Sn 5s": 3, "the rest": 9}, "states_at_the_fermi_level_per_eV_per_atom_of_its_element": {"Ca 3d": 0.22, "Pt 5d": 0.23, "Sn 5s": 0.018, "Sn 5p": 0.3}}, "structure": {"cell": {"a": 11.208, "b": 4.667, "c": 15.228, "beta": 109.36}, "sites": [["Ca", "4i", 0.0285, 0, 0.3842], ["Ca", "4i", 0.097, 0, 0.9197], ["Ca", "4i", 0.2399, 0, 0.2378], ["Pt", "4i", 0.2533, 0, 0.61], ["Sn", "4i", 0.3524, 0, 0.4621], ["Sn", "4i", 0.3825, 0, 0.9222], ["Sn", "4i", 0.4681, 0, 0.7614]], "relaxed_in": "r²SCAN", "starting_structure": "a calculated one from the Alexandria database"}, "ground_state": {"method": "r²SCAN", "program": "our DFT code", "energy_above_hull_meV_per_atom": 0, "magnetic_order": "none"}, "notes_on_the_results": {"notes": ["Within 1.5 eV of the Fermi level the density of states, per eV and atom and averaged over about 0.1 eV, is highest (0.76) at +0.90 eV. It stays above half of that from +0.68 to +1.18 eV. Within 1.5 eV of the Fermi level it is lowest (0.25) at −0.10 eV."]}, "run_times": {"this_property": ["Our DFT code, r²SCAN single point with density of states, 2 runs (14 atoms, 8×8×8 k-mesh, 16×16×16 k-mesh for the density of states): 3.5 to 4.1 min each on 16 vCPUs (AMD EPYC).", "Of these, the runs added for the analysis of the shells (methods run: r²SCAN) used 66 vCPU-minutes.", "Of these, the runs added for the analysis of the Fermi level (methods run: r²SCAN) used 57 vCPU-minutes.", "A calculation may also rest on runs that weren't added for it."]}}